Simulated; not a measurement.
{"material": "amorphous Si₀.₈In₀.₂O₁.₁₆N₀.₅ on 4H-SiC", "family": "amorphous insulators on GaN and silicon carbide", "design": {"channel": "4H-SiC", "host": "Si", "guest": "In", "share": 0.2, "nitrogen": 0.3}, "what": "one cell of amorphous Si₀.₈In₀.₂O₁.₁₆N₀.₅", "formula": "In9N23O53Si37", "method": "Quenched from the melt with the learned potential PET-MAD, which also gave the vibrations, and relaxed with its cell in r²SCAN (our DFT code). The gap with vibrations is from one snapshot, so its difference from the gap at rest is noisy. A gap is at Γ. It passes over one filled level for every 20 anions, and up to as many empty ones that are spread over fewer than ten atoms. The optical permittivity is from r²SCAN in VASP.", "check_against_measurements": {"summary": "Barriers for holes were compared with 18 photoemission values from three groups, mostly of simple oxides on GaN. A change of insulator within one group's values was 0.63 eV off, against 1.03 eV for predicting no change, but among the metal oxides alone it was hardly better than predicting no change. Barriers for electrons failed the same check (1.6 eV off, no better than no change), and oxynitrides, the interface's own dipole and the other properties are unchecked.", "properties": {"barrier for holes": {"bar": "missed, with an error in a change of 0.63 eV, where 0.5 was allowed and predicting no change gives 1.03", "least_change_taken_as_resolved": "0.65 eV"}}, "failed": {"barrier for electrons": "an error in a change of 1.63 eV, against a bar of 0.50 and 1.60 for predicting no change"}}, "known_limit": "Against 12 measured cases on GaN and SiC, ten of this method's conduction edges were within about 0.8 eV, as often high as low. MgO's was about 3 eV too low, and that of an oxide of Al and Ti 1.5 eV too high. So a change in the barrier for electrons between insulators was no better than predicting none.", "caveats": ["By our own rule, a cell is partly crystallised if its cations' strongest Bragg peak is over half a perfect crystal's. Glassy ones have 0.15 to 0.4 of it, and some lie between.", "The hybrid's gaps of these glasses can miss those of real films by about 2 eV either way. Silica's is 9.9 eV against a measured 8.9 (Afanas'ev and Stesmans, 2000), and MgO's barriers on GaN are 2.3 eV for holes and 0.1 for electrons, against a measured 1.2 and 2.8 (Supardan and colleagues, 2019)."], "quench_ps": 13.8, "partly_crystallised": false, "density_g_cm3": 3.218, "optical_permittivity_zz": 2.937, "gap_ev": {"r2scan": 2.221, "hse06": 3.182, "dielectric_dependent_pbe0": 4.724, "dielectric_dependent_pbe0_with_vibrations": 4.278}, "cations": {"In": {"anions_around": 4.222, "median_bond_angstrom": 2.136}, "Si": {"anions_around": 4.027, "median_bond_angstrom": 1.651}}, "largest_force_left_ev_angstrom": 0.026, "structure_from_learned_potential": {"lattice_angstrom": [[11.892, 0.0, 0.0], [0.0, 11.892, 0.0], [0.0, 0.0, 11.892]], "sites_fractional": [["O", 0.6483, 0.9265, 0.0247], ["O", 0.1843, 0.8831, 0.6114], ["O", 0.791, 0.688, 0.5508], ["Si", 0.3013, 0.4335, 0.8316], ["Si", 0.0787, 0.9833, 0.9223], ["Si", 0.869, 0.9966, 0.5034], ["In", 0.2579, 0.542, 0.442], ["O", 0.5674, 0.4292, 0.6548], ["N", 0.0866, 0.3397, 0.295], ["O", 0.3144, 0.2251, 0.0522], ["Si", 0.4559, 0.7224, 0.0956], ["Si", 0.4477, 0.3664, 0.3279], ["Si", 0.9777, 0.5661, 0.4199], ["Si", 0.6971, 0.7311, 0.2196], ["O", 0.7964, 0.818, 0.752], ["O", 0.5733, 0.1894, 0.7834], ["In", 0.4873, 0.9621, 0.6596], ["O", 0.0212, 0.4456, 0.9046], ["In", 0.9284, 0.7773, 0.8627], ["O", 0.1564, 0.1328, 0.1715], ["O", 0.0931, 0.9833, 0.7863], ["Si", 0.2065, 0.325, 0.3695], ["In", 0.9142, 0.2186, 0.6424], ["O", 0.7614, 0.0705, 0.1831], ["Si", 0.08, 0.7336, 0.0422], ["Si", 0.0648, 0.9152, 0.6716], ["Si", 0.5798, 0.4226, 0.1258], ["Si", 0.8066, 0.1271, 0.3018], ["O", 0.3796, 0.6114, 0.1118], ["N", 0.3895, 0.3148, 0.8494], ["O", 0.1184, 0.2641, 0.9804], ["O", 0.7676, 0.6509, 0.1357], ["Si", 0.7708, 0.3541, 0.013], ["O", 0.3818, 0.8257, 0.1457], ["O", 0.9789, 0.6474, 0.9746], ["N", 0.628, 0.2772, 0.5321], ["O", 0.3901, 0.8147, 0.6744], ["Si", 0.9533, 0.5124, 0.9998], ["O", 0.4021, 0.0218, 0.0447], ["N", 0.1074, 0.5791, 0.346], ["N", 0.9735, 0.5489, 0.5669], ["O", 0.7439, 0.8577, 0.2046], ["Si", 0.2602, 0.5573, 0.0668], ["Si", 0.7228, 0.6991, 0.7734], ["Si", 0.9513, 0.3276, 0.3613], ["Si", 0.6593, 0.138, 0.5126], ["N", 0.3261, 0.9972, 0.2721], ["Si", 0.675, 0.9654, 0.1603], ["O", 0.7207, 0.7045, 0.3496], ["O", 0.8739, 0.2648, 0.0027], ["N", 0.2995, 0.4532, 0.9752], ["O", 0.0269, 0.7827, 0.7121], ["O", 0.1861, 0.0503, 0.9735], ["O", 0.7006, 0.3588, 0.1311], ["Si", 0.2478, 0.9054, 0.3635], ["O", 0.1838, 0.7885, 0.3477], ["Si", 0.7019, 0.2387, 0.8137], ["Si", 0.6145, 0.8268, 0.9308], ["Si", 0.7227, 0.597, 0.0193], ["O", 0.8017, 0.8825, 0.4656], ["N", 0.7165, 0.7126, 0.9214], ["O", 0.8674, 0.2467, 0.2837], ["N", 0.9521, 0.711, 0.3938], ["O", 0.246, 0.1945, 0.3701], ["O", 0.1943, 0.6615, 0.0045], ["In", 0.7562, 0.9916, 0.7381], ["O", 0.8165, 0.6015, 0.7421], ["O", 0.954, 0.2783, 0.4875], ["N", 0.491, 0.7558, 0.9565], ["N", 0.8124, 0.4911, 0.9823], ["N", 0.9235, 0.4665, 0.339], ["O", 0.3137, 0.3967, 0.3061], ["Si", 0.079, 0.3285, 0.8638], ["O", 0.6888, 0.131, 0.376], ["N", 0.5465, 0.9826, 0.2165], ["N", 0.7698, 0.3113, 0.7145], ["Si", 0.6929, 0.3755, 0.6191], ["Si", 0.5047, 0.345, 0.5644], ["O", 0.4731, 0.2374, 0.3168], ["O", 0.986, 0.481, 0.1255], ["In", 0.4444, 0.6799, 0.7967], ["O", 0.8926, 0.0539, 0.38], ["O", 0.4894, 0.3439, 0.0631], ["N", 0.9918, 0.2337, 0.8034], ["O", 0.9685, 0.0593, 0.9573], ["O", 0.454, 0.4155, 0.4593], ["Si", 0.8384, 0.5742, 0.6069], ["In", 0.4938, 0.0719, 0.3581], ["O", 0.1484, 0.0015, 0.3696], ["Si", 0.1912, 0.1677, 0.0432], ["In", 0.4985, 0.0374, 0.9119], ["Si", 0.2124, 0.0926, 0.2876], ["Si", 0.0703, 0.7204, 0.3035], ["N", 0.0491, 0.7447, 0.1728], ["N", 0.7754, 0.0843, 0.5812], ["N", 0.2545, 0.6682, 0.5627], ["Si", 0.4376, 0.2195, 0.7565], ["Si", 0.0666, 0.474, 0.2379], ["O", 0.6012, 0.6847, 0.721], ["N", 0.5435, 0.0528, 0.5258], ["Si", 0.3753, 0.3316, 0.9939], ["N", 0.7821, 0.1249, 0.8501], ["N", 0.9688, 0.9848, 0.6006], ["O", 0.4144, 0.2662, 0.6303], ["O", 0.5282, 0.4461, 0.2501], ["O", 0.5669, 0.7206, 0.1777], ["In", 0.0974, 0.648, 0.6304], ["Si", 0.2906, 0.8048, 0.5771], ["O", 0.2063, 0.3858, 0.4909], ["O", 0.6756, 0.3157, 0.9229], ["O", 0.3372, 0.8747, 0.4659], ["Si", 0.4173, 0.9566, 0.1623], ["O", 0.6017, 0.5349, 0.0465], ["O", 0.7637, 0.4729, 0.5583], ["Si", 0.819, 0.7521, 0.4336], ["Si", 0.9077, 0.17, 0.9043], ["O", 0.1819, 0.3806, 0.7857], ["O", 0.3432, 0.5443, 0.7659], ["O", 0.396, 0.0873, 0.7702], ["O", 0.1866, 0.5033, 0.1644], ["N", 0.5928, 0.9218, 0.8129], ["N", 0.055, 0.8486, 0.9596]]}, "structure_after_r2scan": {"lattice_angstrom": [[12.011, -0.129, 0.15], [-0.129, 11.808, 0.157], [0.15, 0.157, 11.803]], "sites_fractional": [["O", 0.65, 0.928, 0.0206], ["O", 0.1841, 0.8937, 0.6162], ["O", 0.7936, 0.6854, 0.5505], ["Si", 0.3039, 0.4299, 0.8312], ["Si", 0.0763, 0.9891, 0.9231], ["Si", 0.8736, 0.0027, 0.4995], ["In", 0.2467, 0.5422, 0.4598], ["O", 0.5727, 0.4218, 0.6538], ["N", 0.0884, 0.3397, 0.2947], ["O", 0.3055, 0.2284, 0.0651], ["Si", 0.4583, 0.7227, 0.0998], ["Si", 0.4455, 0.3682, 0.3301], ["Si", 0.9781, 0.5622, 0.4202], ["Si", 0.6961, 0.7314, 0.2208], ["O", 0.7974, 0.8201, 0.7455], ["O", 0.572, 0.1878, 0.7933], ["In", 0.4847, 0.9598, 0.6624], ["O", 0.021, 0.4457, 0.9006], ["In", 0.9184, 0.7874, 0.8716], ["O", 0.1461, 0.126, 0.1776], ["O", 0.0913, 0.999, 0.7858], ["Si", 0.2066, 0.3247, 0.3677], ["In", 0.9202, 0.2097, 0.6429], ["O", 0.7633, 0.0735, 0.1757], ["Si", 0.0845, 0.7317, 0.0353], ["Si", 0.0643, 0.9324, 0.6716], ["Si", 0.5781, 0.42, 0.1255], ["Si", 0.8074, 0.1293, 0.2936], ["O", 0.3785, 0.612, 0.1142], ["N", 0.3868, 0.3094, 0.8543], ["O", 0.113, 0.2653, 0.9853], ["O", 0.766, 0.6523, 0.1364], ["Si", 0.7699, 0.3529, 0.0139], ["O", 0.3868, 0.827, 0.1485], ["O", 0.9834, 0.6477, 0.9692], ["N", 0.6278, 0.272, 0.5288], ["O", 0.3839, 0.8131, 0.6802], ["Si", 0.9559, 0.5115, 0.9982], ["O", 0.404, 0.028, 0.0417], ["N", 0.1099, 0.5768, 0.3486], ["N", 0.9701, 0.5448, 0.5685], ["O", 0.7406, 0.8604, 0.2016], ["Si", 0.2628, 0.5596, 0.0636], ["Si", 0.7242, 0.6989, 0.7691], ["Si", 0.9521, 0.3254, 0.3574], ["Si", 0.6594, 0.1337, 0.5076], ["N", 0.3257, 0.9996, 0.2707], ["Si", 0.6745, 0.9687, 0.156], ["O", 0.7263, 0.7067, 0.3508], ["O", 0.8688, 0.2616, 0.0055], ["N", 0.3033, 0.4548, 0.9747], ["O", 0.0155, 0.8016, 0.7129], ["O", 0.1818, 0.0551, 0.9761], ["O", 0.6949, 0.353, 0.1313], ["Si", 0.2511, 0.9034, 0.3652], ["O", 0.1906, 0.7853, 0.3426], ["Si", 0.7032, 0.2368, 0.815], ["Si", 0.6171, 0.8262, 0.9287], ["Si", 0.7261, 0.5968, 0.0201], ["O", 0.8177, 0.8811, 0.4677], ["N", 0.7225, 0.7151, 0.9199], ["O", 0.8696, 0.2504, 0.2748], ["N", 0.9578, 0.7099, 0.3933], ["O", 0.2424, 0.193, 0.3703], ["O", 0.1991, 0.663, 0.996], ["In", 0.7513, 0.9928, 0.7353], ["O", 0.8094, 0.5954, 0.7412], ["O", 0.9487, 0.2725, 0.4837], ["N", 0.4954, 0.7535, 0.9592], ["N", 0.8155, 0.4916, 0.9857], ["N", 0.9258, 0.4653, 0.337], ["O", 0.3151, 0.3969, 0.3051], ["Si", 0.0779, 0.3276, 0.8647], ["O", 0.6907, 0.1306, 0.3699], ["N", 0.5467, 0.9879, 0.2121], ["N", 0.7717, 0.3027, 0.7074], ["Si", 0.6951, 0.3678, 0.6133], ["Si", 0.5077, 0.3408, 0.5642], ["O", 0.4726, 0.2393, 0.3191], ["O", 0.9903, 0.4785, 0.1234], ["In", 0.4452, 0.6771, 0.8014], ["O", 0.8931, 0.0571, 0.3711], ["O", 0.487, 0.3419, 0.0654], ["N", 0.9894, 0.2341, 0.8057], ["O", 0.9634, 0.0566, 0.9611], ["O", 0.4541, 0.4135, 0.4618], ["Si", 0.8352, 0.5683, 0.6064], ["In", 0.4922, 0.0728, 0.3562], ["O", 0.1503, 0.9946, 0.3766], ["Si", 0.1842, 0.1695, 0.0494], ["In", 0.5102, 0.0375, 0.9125], ["Si", 0.2098, 0.0904, 0.2906], ["Si", 0.0774, 0.7178, 0.3008], ["N", 0.057, 0.7376, 0.1686], ["N", 0.7731, 0.0804, 0.5754], ["N", 0.2378, 0.674, 0.5718], ["Si", 0.4365, 0.2149, 0.7625], ["Si", 0.0687, 0.475, 0.2367], ["O", 0.6015, 0.6864, 0.7246], ["N", 0.5438, 0.0469, 0.5223], ["Si", 0.3731, 0.331, 0.999], ["N", 0.7783, 0.1208, 0.8545], ["N", 0.9741, 0.0086, 0.5975], ["O", 0.4169, 0.2609, 0.6343], ["O", 0.5285, 0.4489, 0.2497], ["O", 0.5664, 0.7179, 0.1836], ["In", 0.0741, 0.6695, 0.6241], ["Si", 0.2847, 0.8081, 0.5853], ["O", 0.2053, 0.3781, 0.493], ["O", 0.6794, 0.3184, 0.9203], ["O", 0.336, 0.8741, 0.469], ["Si", 0.4185, 0.9604, 0.1603], ["O", 0.6045, 0.5336, 0.0441], ["O", 0.7633, 0.4701, 0.5501], ["Si", 0.8261, 0.7516, 0.4319], ["Si", 0.903, 0.1676, 0.9076], ["O", 0.1852, 0.3777, 0.7877], ["O", 0.3524, 0.539, 0.7597], ["O", 0.3985, 0.0802, 0.7751], ["O", 0.1874, 0.5056, 0.1633], ["N", 0.5942, 0.9198, 0.8099], ["N", 0.0553, 0.8507, 0.9563]]}, "run_times": ["r²SCAN and HSE06 on the channel's crystal in our DFT code (8 atoms): 8 s on 16 vCPUs (Intel Xeon).", "melt, quench and vibrations of the glass with PET-MAD, 6 runs (122 atoms): 2,942 to 3,242 s each on 4 vCPUs (AMD EPYC).", "r²SCAN relaxation of the glass in our DFT code, 5 runs (122 atoms): 268 to 362 s each on 16 vCPUs (Intel Xeon).", "levels of the glass in our DFT code, once with HSE06 and twice with dielectric-dependent PBE0, 5 runs (122 atoms): 294 to 440 s each on 16 vCPUs (Intel Xeon).", "r²SCAN relaxation of the glass in our DFT code, with no result: 646 s on 16 vCPUs (Intel Xeon).", "melt and quench of the insulator on the channel with PET-MAD, 10 runs (295 atoms): 784 to 2,052 s each on 16 vCPUs (AMD EPYC, Intel Xeon).", "r²SCAN relaxation of the stack in our DFT code, 10 runs (391 atoms): 206 to 407 s each on 16 vCPUs (Intel Xeon)."]}